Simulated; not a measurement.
{"formula": "MgInMoF6", "space_group": "P-31c", "property": "relaxed structure and formation energy", "method": {"name": "r²SCAN+U (U = 2.7 eV on Mo)", "program": "dft", "known_error": "On oxides and halides with a U in our tests, it missed measured formation enthalpies by 0.03 eV per atom and volumes by 1% on average. Its competing phases and elements may have used one too. Put on one zero, their energies agreed within 0.13 meV per atom in nine of ten, but about one magnetic run in fifty ended in another state."}, "notes": ["A learned potential took the relaxation's first steps, and DFT finished it. No distortion of lower symmetry was looked for, except any that an order of spins or orbitals brings, so the crystal may be unstable against one.", "The hull is built from a list of measured and predicted phases of these elements, in the same method. Most of those were relaxed by a learned potential and then loosely by DFT, which in a few left the potential's cell as it was.", "The energies of the metals with a U, and of O₂, F₂ and Cl₂, each have a shift that is fitted to measured formation enthalpies.", "In our tests on fluorides of Cr and Co, the method favoured the metal's higher valence by about 0.2 eV per metal atom, which bears on the energy above the hull.", "The formation energy is relative to hcp Mg, tetragonal In, Mo's fitted energy and F₂'s fitted energy.", "Our list of phases has no other structure of this formula, so none was compared.", "The gap in r²SCAN+U may be too narrow, but a U on Mo or W can also open a gap in a crystal that is really a metal.", "r²SCAN+U can choose the wrong magnetic order, or give one to a crystal that really has none."], "caution": "Some of these results are doubtful; see the notes after them.", "values": {"formation_energy_eV_per_atom": -2.878, "energy_above_hull_meV_per_atom": 72, "band_gap_eV": 3.76, "gap_is_direct": false, "least_direct_gap_eV": 3.89, "density_g_per_cm3": 3.81, "volume_Å3_per_atom": 16.89, "magnetic_order": "ferromagnetic", "kind_of_order_is_decided_in_this_method": false, "net_moment_μB_per_formula_unit": 3.0, "dimensions_of_bonding": 3, "is_polar": false, "nearest_neighbours_Å": {"Mg–F": 2.0, "Mo–F": 2.07, "In–F": 2.75}, "neighbours": {"Mg": "6 F at 2.00 Å [MgF₆ octahedron, angles 80 to 94°]", "In": "6 F at 2.75 Å [InF₆ octahedron, angles 78 to 102°]", "Mo": "6 F at 2.07 Å [MoF₆ octahedron, angles 77 to 96°]", "F": "1 Mg at 2.00 Å, 1 Mo at 2.07 Å and 1 In at 2.75 Å"}, "shortest_distances_of_other_pairs_Å": {"Mg–Mo": 3.15}, "lowest_mixture_of_other_formulas": [{"formula": "InF3", "space_group": "R-3c", "share_of_atoms": 0.444, "formation_energy_eV_per_atom": -2.82, "structure_is_from": "the Materials Project"}, {"formula": "MgF2", "space_group": "P4_2/mnm", "share_of_atoms": 0.333, "formation_energy_eV_per_atom": -3.849, "structure_is_from": "the Materials Project"}, {"formula": "MoF3", "space_group": "R-3c", "share_of_atoms": 0.148, "formation_energy_eV_per_atom": -2.795, "structure_is_from": "the Materials Project"}, {"formula": "Mo", "share_of_atoms": 0.074}], "energy_above_that_mixture_meV_per_atom": 72}, "structure": {"cell": {"a": 5.454, "c": 11.801}, "sites": [["Mg", "2c", "1/3", "2/3", 0.25], ["In", "2b", 0, 0, 0], ["Mo", "2d", "2/3", "1/3", 0.25], ["F", "12i", 0.0101, 0.3722, 0.1595]], "relaxed_in": "r²SCAN+U (U = 2.7 eV on Mo)", "before_relaxation": {"source": "a calculated one from the Alexandria database", "space_group": "P-31c", "cell": {"a": 5.583, "c": 11.73}, "sites": [["Mg", "2c", "1/3", "2/3", 0.25], ["In", "2b", 0, 0, 0], ["Mo", "2d", "2/3", "1/3", 0.25], ["F", "12i", 0.0103, 0.3756, 0.1574]]}}, "notes_on_the_results": {"notes": ["The lowest orders that were compared lie within 1 meV per magnetic atom of each other, so in this method the crystal would order only below about 10 K, if at all, unless other pairs of spins couple more strongly.", "Through its 6 F, Mg shares edges with 3 Mo, and corners with 6 In. Through its 6 F, In shares corners with 6 Mg and 6 Mo. Through its 6 F, Mo shares edges with 3 Mg, and corners with 6 In.", "The lowest calculated mixture of competing phases rests on the fitted energy of Mo, with which that metal's compounds are usually off by 0.1 eV for each of its atoms, and seldom by over 0.3. Alloys and other metal-rich compounds of Mo are left out in r²SCAN+U, and one of them might lower the mixture.", "The magnetic order is undecided, since the lowest states are too close to rank with confidence.", "The gap depends on the order: in r²SCAN+U and on the same k-points, another state, with opposed spins and no net moment, has a gap that is 0.20 eV wider.", "Occupations of the d shells' natural orbitals, out of 1 for each spin, with U = 2.7 eV on Mo: Mo, majority 0.99 × 2, 0.98, 0.23 × 2 and minority 0.20 × 2, 0.09 × 2, 0.08.", "The band gap is indirect, from a point near k = (0.65, −0.33, 0.34) to M. Both edges of the gap belong to the majority spin. The least direct gap within one spin lies at M. Here k is in the reciprocal axes of the conventional cell."]}, "run_times": {"relaxation_and_ground_state": ["The learned potential PET-MAD, first guess at the structure, which DFT may not use (18 atoms): 15 s on 4 vCPUs (AMD EPYC).", "r²SCAN+U single point, 5 runs (18 atoms, spin-polarised): from 12 s (50 k-points, light settings) to 21 s (48 k-points, light settings) on 4 vCPUs (AMD EPYC), summing to 77 s.", "r²SCAN+U single point, 4 runs (36 atoms, spin-polarised, light settings): from 7 s (25 k-points) to 16 s (36 k-points) on 16 vCPUs (AMD EPYC), summing to 47 s.", "r²SCAN+U relaxation, 3 runs (18 atoms, spin-polarised): from 16 s (48 k-points, 6 steps) to 22 s (150 k-points, 2 steps) on 16 vCPUs (AMD EPYC), summing to 55 s.", "r²SCAN+U single point (18 atoms, 48 k-points, light settings): 13 s on 4 vCPUs (AMD EPYC).", "r²SCAN+U single point with band energies, 3 runs (18 atoms, 150 k-points, spin-polarised): from 14 s (bands at 38 k-points) to 16 s (bands at 21 k-points) on 16 vCPUs (AMD EPYC), summing to 45 s.", "Together these used 46 vCPU-minutes."]}}